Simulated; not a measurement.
{"formula": "In(OH)3", "space_group": "R-3", "property": "the gap in a hybrid whose share of exact exchange follows the crystal's screening", "method": {"name": "a dielectric-dependent hybrid, starting from the crystal as relaxed in r²SCAN", "program": "dft", "run_in": "DD-r²SCANH with spin–orbit coupling", "in_general": "DD-r²SCANH is r²SCAN with a share 1/ε∞ of exact exchange at every range. Elements beyond Ni bring spin–orbit coupling, except beside some lanthanides. Zero-point motion, narrowing wide gaps by up to 1 eV, is omitted. Allowing for both, over 39 solids (Riemelmoser et al., 2026, Nat. Commun. 17, 8323) its mean error was 0.1 eV for gaps under 4.5 eV and 0.4 above. HSE06 rivals it only below 2 eV. The DFT code gives the permittivity and the levels, and our own scripts find the band edges among them.", "caveats": ["This hybrid has no fitted number, but its authors chose r²SCAN as its base by agreement with measured band gaps, and this crystal may have been among those compared.", "The real crystal is cubic, with each H in one of two places at random. This is an ordered model of it."]}, "notes": ["The DFT code calculated the crystal as relaxed in r²SCAN, with no atom moved, in the dielectric-dependent hybrid DD-r²SCANH, which here is r²SCAN with 33.2% exact exchange at every range."], "values": {"band_gap_by_DD-r²SCANH_in_eV": 6.48, "excess_of_the_least_direct_gap_over_the_band_gap_by_DD-r²SCANH_in_eV": 0.13, "electronic_permittivity_by_r²SCAN": 3.01}, "structure": {"cell": {"a": 11.324, "c": 6.859}, "sites": [["In", "3a", 0, 0, 0], ["In", "9e", 0.5, 0, 0], ["O", "18f", 0.0074, 0.1629, 0.1759], ["O", "18f", 0.0528, 0.2732, 0.6037], ["H", "18f", 0.0235, 0.5992, 0.6505], ["H", "18f", 0.0734, 0.8807, 0.7382]], "relaxed_in": "r²SCAN", "starting_structure": "a calculated one from the Materials Project"}, "notes_on_the_results": {"notes": ["That share is the inverse of the electronic permittivity, which by perturbation theory in r²SCAN is 3.01, the mean of the principal values 3.01, 3.01 and 3.01.", "Band gap in DD-r²SCANH, with spin–orbit coupling: 6.48 eV, indirect, from the zone-boundary point k = (0, 1, 0.5) to Γ. The least direct gap is 6.61 eV, at Γ. Without the coupling the band gap is 6.49 eV. Here k is in the reciprocal axes of the conventional cell."]}, "run_times": {"this_calculation": ["r²SCAN DFPT permittivity and Born charges with their ground state (28 atoms, 32 k-points, further k-points of its own for the field's response): 30 s on 16 vCPUs (AMD EPYC).", "r²SCAN-based global hybrid single point with band energies (28 atoms, 3×3×3 k-mesh, bands at 3 k-points): 47 s on 16 vCPUs (AMD EPYC).", "r²SCAN+SOC single point with band energies (28 atoms, 3×3×3 k-mesh, with a search for the band edges over many further k-points): 7 s on 16 vCPUs (AMD EPYC).", "r²SCAN-based global hybrid+SOC single point with band energies (28 atoms, 3×3×3 k-mesh, bands at 1 k-point): 5.7 min on 16 vCPUs (AMD EPYC).", "Together these used 1.9 vCPU-hours."]}}